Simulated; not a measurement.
{"formula": "CsTm2Cu3Se5", "space_group": "Cmcm", "property": "electric field gradients and quadrupole couplings", "method": {"name": "r²SCAN", "program": "our DFT code", "known_error": "In our tests on 74 crystals, 83 quadrupole couplings of various elements lay typically 10% from the measured ones, and within 25% four times in five, though small ones can be far off."}, "notes": ["The gradients are for atoms at rest. Vzz is the tensor's principal value of largest size. A coupling is the size of eQVzz/h, for the isotope's tabulated quadrupole moment Q (Stone, IAEA, INDC(NDS)-0833, 2021). A site's number counts its element's sites in the structure's order.", "Any hyperfine field from the 4f moments of Tm is left out.", "The remaining notes are on the crystal's structure and ground state.", "Tm is calculated as trivalent, with its 4f electrons held in the core, so their moment and levels are left out. Its PAW file is pslibrary's, regenerated with an added f projector that was set by agreement with VASP.", "Tm's empty 4f level may really lie below the conduction band, and narrow the gap.", "r²SCAN puts Cu's and Ag's filled d levels too high, so such a compound's gap is typically 0.6 to 1.1 eV too narrow, and can close."], "caution": "Some of these results are doubtful; see the notes after them.", "values": {"sites": {"Cs": {"Vzz_1e21_V_per_m2": 8.49, "asymmetry": 0.53, "isotope": "133Cs", "quadrupole_coupling_size_MHz": 0.704, "highest_NQR_line_MHz": 0.146}, "Tm": {"Vzz_1e21_V_per_m2": null}, "Cu1": {"Vzz_1e21_V_per_m2": -6.46, "asymmetry": 0.3, "Vzz_axis": "along a", "isotope": "63Cu", "quadrupole_coupling_size_MHz": 34.3, "highest_NQR_line_MHz": 17.4}, "Cu2": {"Vzz_1e21_V_per_m2": -0.6, "asymmetry": 0.56, "Vzz_axis": "along a", "isotope": "63Cu", "quadrupole_coupling_size_MHz": 3.21, "highest_NQR_line_MHz": 1.68}, "Se1": {"Vzz_1e21_V_per_m2": 8.07, "asymmetry": 0.65}, "Se2": {"Vzz_1e21_V_per_m2": -11.4, "asymmetry": 0.84}, "Se3": {"Vzz_1e21_V_per_m2": 17.7, "asymmetry": 0.42}}}, "structure": {"cell": {"a": 4.079, "b": 14.572, "c": 17.192}, "sites": [["Cs", "4c", 0, 0.0609, 0.25], ["Tm", "8f", 0, 0.1933, 0.5921], ["Cu", "4c", 0, 0.3446, 0.25], ["Cu", "8f", 0, 0.4186, 0.5322], ["Se", "4c", 0, 0.7626, 0.25], ["Se", "8f", 0, 0.169, 0.0688], ["Se", "8f", 0, 0.4366, 0.1122]], "relaxed_in": "r²SCAN", "starting_structure": "a measured one from the Crystallography Open Database"}, "ground_state": {"method": "r²SCAN", "program": "our DFT code", "energy_above_hull_meV_per_atom": 8, "magnetic_order_without_4f_moments": "none"}, "notes_on_the_results": {"notes": ["In 10²¹ V/m², Vzz comes out as −5.62 (asymmetry 0.45) at Tm. That isn't given as a value, since the 4f electrons are frozen as a round shell, which leaves out their own gradient.", "By Löwdin's projections, Cu1's d orbitals hold 9.82 electrons, and dxy + dx²−y² − (dxz + dyz)/2 − dz² is +0.02, with z along the axis of Vzz; Cu2's d orbitals hold 9.83 electrons, and dxy + dx²−y² − (dxz + dyz)/2 − dz² is −0.02, with z along the axis of Vzz. These counts move charge from anions to cations, so they compare only between sites with like neighbours, and to about 0.03 electron. A positive imbalance makes Vzz more positive, but uneven p orbitals, which aren't counted, often outweigh it.", "Where the asymmetry is near 1, Vzz's sign and axis say little."]}, "run_times": {"this_property": ["Our DFT code, r²SCAN single point with electric field gradients (22 atoms, 96 k-points): 28 s on 16 vCPUs (AMD EPYC).", "Our DFT code, r²SCAN single point (22 atoms, 96 k-points): 43 s on 16 vCPUs (AMD EPYC).", "Together these used 19 vCPU-minutes."]}}